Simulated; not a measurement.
{"formula": "Sr3Ti2O7", "space_group": "I4/mmm", "property": "shifts of the vibrations at Γ with pressure", "method": {"name": "harmonic modes at Γ, from force constants by perturbation theory in r²SCAN, in cells with 2% less and more volume, with the shape and atoms relaxed", "program": "The DFT code, with our own scripts for the modes and their slopes", "known_error": "In our tests on 14 insulators without moments, half of 62 measured slopes, all under 10 cm⁻¹ per GPa, were met within 0.4, and nine in ten within 1.1."}, "notes": ["A Grüneisen parameter is −d ln ν/d ln V, and a slope is that times the frequency over the bulk modulus, both at zero pressure and 0 K.", "In our tests, two codes' Grüneisen parameters differed by up to 0.15 for lines above 170 cm⁻¹, and mostly by up to 0.4 for those from 90 to 150, and none under 90 was compared. For a line near 90 cm⁻¹ that pressure softens fast, they were −5.9 and −4.4.", "Polar modes are taken at their transverse frequencies.", "The remaining notes are on the crystal's structure and ground state.", "The gap in r²SCAN is typically 20 to 30% too narrow, by our tests."], "structure": {"cell": {"a": 3.903, "c": 20.343}, "sites": [["Sr", "2a", 0, 0, 0], ["Sr", "4e", 0, 0, 0.1843], ["Ti", "4e", 0, 0, 0.4024], ["O", "2b", 0, 0, 0.5], ["O", "4e", 0, 0, 0.3065], ["O", "8g", 0, 0.5, 0.0961]], "relaxed_in": "r²SCAN", "starting_structure": "a measured one from the Crystallography Open Database"}, "values": {"highest_mode_slope_cm-1_per_GPa": 6.3, "highest_mode_gruneisen_parameter": 1.41, "least_gruneisen_parameter_of_modes_from_50_cm-1": 0.29, "modes": [{"frequency_cm-1": 85, "symmetry": "Eg", "allowed_in": "Raman", "gruneisen_parameter": 4.9, "slope_cm-1_per_GPa": 2.7, "kinetic_energy_and_motion": "Sr 67%, Ti 30%"}, {"frequency_cm-1": 180, "symmetry": "A1g", "allowed_in": "Raman", "gruneisen_parameter": 2.87, "slope_cm-1_per_GPa": 3.4, "kinetic_energy_and_motion": "Sr 89%"}, {"frequency_cm-1": 241, "symmetry": "A1g", "allowed_in": "Raman", "gruneisen_parameter": 1.93, "slope_cm-1_per_GPa": 3.0, "kinetic_energy_and_motion": "Ti 53%, O 38%"}, {"frequency_cm-1": 263, "symmetry": "Eg", "allowed_in": "Raman", "gruneisen_parameter": 0.71, "slope_cm-1_per_GPa": 1.2, "kinetic_energy_and_motion": "O 98%"}, {"frequency_cm-1": 290, "symmetry": "B2u", "allowed_in": "neither Raman nor infrared", "gruneisen_parameter": 0.29, "slope_cm-1_per_GPa": 0.6, "kinetic_energy_and_motion": "O 100%"}, {"frequency_cm-1": 308, "symmetry": "B1g", "allowed_in": "Raman", "gruneisen_parameter": 0.39, "slope_cm-1_per_GPa": 0.8, "kinetic_energy_and_motion": "O 100%"}, {"frequency_cm-1": 494, "symmetry": "A1g", "allowed_in": "Raman", "gruneisen_parameter": 0.69, "slope_cm-1_per_GPa": 2.2, "kinetic_energy_and_motion": "O 82%, Ti 18%"}, {"frequency_cm-1": 526, "symmetry": "Eg", "allowed_in": "Raman", "gruneisen_parameter": 1.93, "slope_cm-1_per_GPa": 6.6, "kinetic_energy_and_motion": "O 100%; stretches Ti–O"}, {"frequency_cm-1": 626, "symmetry": "A1g", "allowed_in": "Raman", "gruneisen_parameter": 0.89, "slope_cm-1_per_GPa": 3.6, "kinetic_energy_and_motion": "O 72%, Ti 27%; stretches Ti–O"}, {"frequency_cm-1": 689, "symmetry": "A2u", "allowed_in": "infrared", "gruneisen_parameter": 1.41, "slope_cm-1_per_GPa": 6.3, "kinetic_energy_and_motion": "O 98%; stretches Ti–O"}], "other_modes_as_cm-1_and_gruneisen_parameter": [[93, 14.3], [113, 8.7], [166, 7.0], [166, 1.8], [173, 3.21], [175, 3.7], [194, 3.0], [237, 0.78], [299, 0.68], [306, 1.84], [498, 1.24], [540, 1.81]], "bulk_modulus_GPa": 154, "percent_change_of_axes_for_1_percent_of_volume": {"a": 0.33, "c": 0.35}}, "ground_state": {"method": "r²SCAN", "program": "dft", "energy_above_hull_meV_per_atom": 0, "magnetic_order": "none"}, "notes_on_the_results": {"notes": ["A separate calculation of its harmonic spectrum, by frozen waves, found no imaginary mode at its own wavevectors."]}, "run_times": {"this_property": ["r²SCAN relaxation in a fixed cell, 5 runs (12 atoms, 256 k-points): from 5 s (2 steps) to 27 s (6 steps) on 16 vCPUs, summing to 68 s.", "r²SCAN DFPT Γ-point phonons with their ground state, 3 runs (12 atoms, 100 k-points): 1.8 to 2.5 min each on 16 vCPUs (AMD EPYC), summing to 6.1 min.", "Together these used 1.9 vCPU-hours."]}}